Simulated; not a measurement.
{"material": "amorphous Nb₀.₆Hf₀.₄O₂.₃ on InGaAs₂", "family": "amorphous insulators on silicon, germanium and other cubic channels", "design": {"channel": "InGaAs2", "host": "Nb", "guest": "Hf", "share": 0.4, "nitrogen": 0}, "what": "one periodic stack of amorphous Nb₀.₆Hf₀.₄O₂.₃ and InGaAs₂(001), with two interfaces", "formula": "Ga24Hf16In24Nb24As40O104", "method": "A stack is periodic, with two abrupt interfaces on InGaAs₂(001), and has no native oxide, interlayer, hydrogen or fixed charge. Both of the channel's faces end in Ga and In. The insulator has just enough extra anions to take the electrons of the faces' cut bonds. The channel is an unstrained, ordered cell of eight atoms, and not a random alloy. The insulator was melted and quenched between the faces by the learned potential PET-MAD, with every mass set to 25 u, under restraints that keep the channel whole, its back bonds free of anions, the anions apart and the film unpolarised. Then r²SCAN relaxed it for up to about eight steps at one k-point, with the channel's inner planes held, and lined up the two sides by the potentials at their atoms. The insulator's edges are medians over 6 cells of the glass alone, which PET-MAD quenched and r²SCAN relaxed. They are from PBE0 with 1/ε∞ of exact exchange, in one snapshot of PET-MAD's zero-point and 300 K vibrations. The channel's edges are HSE06's at r²SCAN's lattice, with the valence edge raised as spin–orbit coupling raises r²SCAN's. The code is our DFT code, but for the channel's lattice and spin–orbit shift and the glass's ε∞, which are VASP's.", "check_against_measurements": {"summary": "This method failed its check, against internal photoemission from one group on 12 channels and photoemission from seven groups on silicon. Between channels, a change in the insulator's conduction edge over the channel's valence edge was 0.68 eV off (root mean square), where 0.5 was allowed and predicting no change gives 0.70. A change of insulator was 0.69 eV off for electrons, against 0.64, and 0.87 for holes, against 0.92. Without silica, both were about twice as far off as predicting no change. Against internal photoemission, the conduction edges of insulators other than silica lay 0.5 eV too low on silicon, on average, and 0.5 eV too high on germanium. Barriers for holes were 0.7 eV too high on average, and Al₂O₃'s and HfO₂'s on silicon 0.9 to 2.3 eV too high. Nine of the alloy channels weren't compared, SiGe among them. The channel's gap, which the barrier for electrons subtracts, is unchecked, as are the density, the permittivity and the bonds.", "properties": {}}, "caveats": ["The potential feels no long-range field, and it sets where the ions near the interface end up, and so the interface's dipole. Melting eight pairs again in r²SCAN moved their mean barriers by up to 0.7 eV, and the standard errors leave that out.", "A stack has a gap if r²SCAN gives it over 0.3 eV at its one k-point. The others are averaged in, and the mean is unsound if they are the majority.", "By our own rule, a cell is partly crystallised if its cations' strongest Bragg peak is over half a perfect crystal's. Glassy ones have 0.15 to 0.4 of it, and some lie between.", "The hybrid's gaps of these glasses can miss those of real films by about 2 eV either way. Silica's is 9.9 eV against a measured 8.9 (Afanas'ev and Stesmans, 2000)."], "this_stack": {"electron_barrier_ev": 1.664, "hole_barrier_ev": 3.026, "r2scan_gap_at_one_k_point_ev": 1.472}, "mean_of_all_stacks": {"electron_barrier_ev": 1.423, "hole_barrier_ev": 3.266, "percent_with_a_gap": 100.0}, "partly_crystallised": false, "strongest_bragg_peak_of_the_cations": 0.233, "mean_atom_of_the_channel_faces": {"bonds_to_insulator_anions": 2.25, "bonds_to_insulator_cations": 0.062, "bonds_along_the_face": 0.0, "share_with_under_four_bonds": 0.0}, "largest_force_left_ev_angstrom": 0.421, "quench_ps": 13.8, "structure_from_learned_potential": {"lattice_angstrom": [[11.782, 0.0, 0.0], [0.0, 11.782, 0.0], [0.0, 0.0, 33.46]], "sites_fractional": [["Ga", 0.9847, 0.9691, 0.4354], ["In", 0.2701, 0.2562, 0.4394], ["Ga", 0.9683, 0.4824, 0.4339], ["In", 0.2738, 0.7442, 0.4423], ["Ga", 0.4763, 0.9785, 0.4372], ["In", 0.7496, 0.2591, 0.4409], ["Ga", 0.5406, 0.5325, 0.4519], ["In", 0.7724, 0.7421, 0.4451], ["As", 0.1164, 0.3709, 0.3977], ["As", 0.3835, 0.1196, 0.3937], ["As", 0.1213, 0.8583, 0.3973], ["As", 0.4016, 0.6206, 0.3972], ["As", 0.6082, 0.3787, 0.3983], ["As", 0.8859, 0.1248, 0.3992], ["As", 0.6214, 0.8674, 0.4], ["As", 0.8781, 0.6231, 0.391], ["Ga", 0.002, 0.2473, 0.3531], ["In", 0.2448, 0.9943, 0.3519], ["Ga", 0.0008, 0.7473, 0.3509], ["In", 0.2523, 0.5021, 0.3539], ["Ga", 0.5004, 0.251, 0.3521], ["In", 0.7478, 0.9994, 0.3545], ["Ga", 0.502, 0.7526, 0.353], ["In", 0.7413, 0.4928, 0.3511], ["As", 0.1151, 0.125, 0.3081], ["As", 0.385, 0.375, 0.3081], ["As", 0.1151, 0.625, 0.3081], ["As", 0.385, 0.875, 0.3081], ["As", 0.6151, 0.125, 0.3081], ["As", 0.885, 0.375, 0.3081], ["As", 0.6151, 0.625, 0.3081], ["As", 0.885, 0.875, 0.3081], ["Ga", 0.0, 0.0, 0.2641], ["In", 0.25, 0.25, 0.2641], ["Ga", 0.0, 0.5, 0.2641], ["In", 0.25, 0.75, 0.2641], ["Ga", 0.5, 0.0, 0.2641], ["In", 0.75, 0.25, 0.2641], ["Ga", 0.5, 0.5, 0.2641], ["In", 0.75, 0.75, 0.2641], ["As", 0.1151, 0.375, 0.2201], ["As", 0.385, 0.125, 0.2201], ["As", 0.1151, 0.875, 0.2201], ["As", 0.385, 0.625, 0.2201], ["As", 0.6151, 0.375, 0.2201], ["As", 0.885, 0.125, 0.2201], ["As", 0.6151, 0.875, 0.2201], ["As", 0.885, 0.625, 0.2201], ["Ga", 0.0, 0.25, 0.1761], ["In", 0.25, 0.0, 0.1761], ["Ga", 0.0, 0.75, 0.1761], ["In", 0.25, 0.5, 0.1761], ["Ga", 0.5, 0.25, 0.1761], ["In", 0.75, 0.0, 0.1761], ["Ga", 0.5, 0.75, 0.1761], ["In", 0.75, 0.5, 0.1761], ["As", 0.1151, 0.125, 0.132], ["As", 0.385, 0.375, 0.132], ["As", 0.1151, 0.625, 0.132], ["As", 0.385, 0.875, 0.132], ["As", 0.6151, 0.125, 0.132], ["As", 0.885, 0.375, 0.132], ["As", 0.6151, 0.625, 0.132], ["As", 0.885, 0.875, 0.132], ["Ga", 0.996, 0.0037, 0.0888], ["In", 0.2459, 0.2553, 0.0876], ["Ga", 0.9971, 0.5052, 0.0853], ["In", 0.2461, 0.7527, 0.0881], ["Ga", 0.5007, 0.0024, 0.089], ["In", 0.7521, 0.2508, 0.0867], ["Ga", 0.4996, 0.5027, 0.0889], ["In", 0.7541, 0.7473, 0.0866], ["As", 0.1183, 0.3859, 0.0419], ["As", 0.3872, 0.1299, 0.0453], ["As", 0.112, 0.8823, 0.0442], ["As", 0.3825, 0.6278, 0.0466], ["As", 0.6218, 0.3883, 0.044], ["As", 0.8872, 0.1244, 0.0428], ["As", 0.6206, 0.8843, 0.0466], ["As", 0.8834, 0.6298, 0.0354], ["Ga", 0.019, 0.2421, 0.0019], ["In", 0.2432, 0.0141, 0.0027], ["Ga", 0.979, 0.7906, 0.9969], ["In", 0.2672, 0.4984, 0.9977], ["Ga", 0.4846, 0.2769, 0.0056], ["In", 0.7538, 0.9973, 0.9983], ["Ga", 0.4979, 0.7611, 0.0078], ["In", 0.7115, 0.5364, 0.992], ["O", 0.3896, 0.864, 0.463], ["Nb", 0.1594, 0.0756, 0.5211], ["Nb", 0.9791, 0.2248, 0.6796], ["Nb", 0.8915, 0.729, 0.6872], ["O", 0.8184, 0.8852, 0.8767], ["O", 0.9797, 0.2026, 0.8547], ["O", 0.5378, 0.2312, 0.9557], ["O", 0.0231, 0.5885, 0.7578], ["Nb", 0.9909, 0.9917, 0.6141], ["Hf", 0.9172, 0.9148, 0.5209], ["O", 0.0294, 0.7712, 0.518], ["O", 0.5228, 0.489, 0.7523], ["O", 0.6263, 0.8363, 0.8228], ["O", 0.6416, 0.6442, 0.4786], ["O", 0.2732, 0.0221, 0.9418], ["Hf", 0.6987, 0.592, 0.6208], ["O", 0.1459, 0.2209, 0.7966], ["O", 0.5684, 0.4746, 0.6154], ["O", 0.8473, 0.5983, 0.7112], ["O", 0.7463, 0.8244, 0.6879], ["O", 0.767, 0.9464, 0.7602], ["O", 0.0342, 0.4265, 0.8272], ["O", 0.0346, 0.034, 0.5578], ["O", 0.0518, 0.8066, 0.9466], ["O", 0.9989, 0.5853, 0.5648], ["O", 0.4025, 0.4058, 0.5528], ["Nb", 0.3999, 0.8847, 0.9223], ["O", 0.6737, 0.6491, 0.77], ["O", 0.5001, 0.7644, 0.9083], ["Hf", 0.1264, 0.3071, 0.8526], ["O", 0.0376, 0.6448, 0.6759], ["O", 0.4652, 0.6404, 0.8263], ["Hf", 0.151, 0.699, 0.9137], ["O", 0.052, 0.9328, 0.8715], ["Nb", 0.6694, 0.2289, 0.6823], ["O", 0.6461, 0.7504, 0.5938], ["Hf", 0.749, 0.8833, 0.6235], ["O", 0.8806, 0.4161, 0.8917], ["O", 0.6218, 0.4289, 0.4921], ["O", 0.9212, 0.2937, 0.9638], ["O", 0.6617, 0.0739, 0.8525], ["O", 0.4384, 0.5147, 0.8926], ["O", 0.8804, 0.8729, 0.4593], ["O", 0.3988, 0.2814, 0.4789], ["O", 0.7826, 0.7874, 0.5241], ["O", 0.5956, 0.4552, 0.9415], ["Nb", 0.9429, 0.4522, 0.5846], ["Nb", 0.4753, 0.3587, 0.9221], ["O", 0.5365, 0.8869, 0.7348], ["O", 0.0698, 0.3622, 0.5899], ["O", 0.1417, 0.1632, 0.9795], ["Nb", 0.0481, 0.5124, 0.7068], ["O", 0.9521, 0.8451, 0.7227], ["O", 0.8693, 0.5952, 0.8293], ["O", 0.2686, 0.8197, 0.902], ["O", 0.9491, 0.0865, 0.9247], ["Hf", 0.6074, 0.1232, 0.9067], ["O", 0.9366, 0.1134, 0.7214], ["Hf", 0.6472, 0.0623, 0.5216], ["O", 0.6506, 0.5952, 0.6765], ["O", 0.2415, 0.6884, 0.5035], ["O", 0.8694, 0.882, 0.9738], ["O", 0.4708, 0.0109, 0.9012], ["Nb", 0.9396, 0.9826, 0.753], ["Nb", 0.4244, 0.8988, 0.5224], ["O", 0.8834, 0.8955, 0.5819], ["O", 0.8315, 0.4828, 0.6224], ["Nb", 0.6449, 0.7327, 0.5355], ["Hf", 0.3577, 0.5813, 0.5338], ["Hf", 0.6847, 0.5231, 0.7286], ["Hf", 0.5792, 0.6154, 0.917], ["O", 0.1668, 0.1701, 0.4779], ["O", 0.7024, 0.5743, 0.5536], ["O", 0.6121, 0.9691, 0.6532], ["Hf", 0.5129, 0.3072, 0.5165], ["O", 0.3977, 0.5247, 0.6836], ["O", 0.1905, 0.1341, 0.868], ["O", 0.6486, 0.2076, 0.4886], ["O", 0.4903, 0.0331, 0.4902], ["O", 0.0999, 0.2916, 0.9119], ["O", 0.7604, 0.6012, 0.9331], ["Hf", 0.2365, 0.352, 0.5713], ["O", 0.8454, 0.4057, 0.4597], ["O", 0.3312, 0.3248, 0.7483], ["O", 0.0435, 0.9935, 0.486], ["O", 0.6493, 0.3652, 0.7054], ["O", 0.8583, 0.6104, 0.4883], ["O", 0.5977, 0.8868, 0.5198], ["Hf", 0.9365, 0.9209, 0.9158], ["Nb", 0.4173, 0.4868, 0.629], ["Nb", 0.3348, 0.5395, 0.8436], ["O", 0.3097, 0.5447, 0.7838], ["O", 0.4056, 0.8607, 0.9789], ["O", 0.4564, 0.7369, 0.5335], ["Nb", 0.0892, 0.6306, 0.5166], ["O", 0.0198, 0.3736, 0.7491], ["O", 0.8993, 0.0232, 0.8098], ["Nb", 0.165, 0.3, 0.7491], ["O", 0.1952, 0.4653, 0.7151], ["O", 0.9911, 0.634, 0.8991], ["O", 0.3938, 0.3867, 0.9797], ["O", 0.6823, 0.0298, 0.9461], ["Nb", 0.9339, 0.4969, 0.7917], ["O", 0.1361, 0.2111, 0.7065], ["O", 0.269, 0.9623, 0.5217], ["O", 0.6783, 0.6148, 0.8654], ["O", 0.223, 0.1916, 0.5556], ["O", 0.8035, 0.4436, 0.767], ["O", 0.3701, 0.6021, 0.5971], ["O", 0.8633, 0.9847, 0.6499], ["O", 0.5478, 0.1774, 0.5574], ["O", 0.202, 0.505, 0.542], ["O", 0.278, 0.3927, 0.8463], ["O", 0.5613, 0.2058, 0.6427], ["Nb", 0.7696, 0.4977, 0.5056], ["O", 0.0272, 0.1518, 0.6357], ["Nb", 0.3745, 0.4761, 0.7391], ["O", 0.7584, 0.2219, 0.9056], ["Hf", 0.5433, 0.0659, 0.6072], ["O", 0.8357, 0.7194, 0.6336], ["O", 0.6503, 0.1132, 0.7185], ["O", 0.4407, 0.9666, 0.5737], ["Nb", 0.8559, 0.5654, 0.8875], ["O", 0.681, 0.0096, 0.582], ["O", 0.082, 0.9896, 0.7768], ["O", 0.0903, 0.9015, 0.6339], ["O", 0.2194, 0.6222, 0.862], ["O", 0.8058, 0.0379, 0.5109], ["Hf", 0.7472, 0.9568, 0.8298], ["Nb", 0.6568, 0.943, 0.7149], ["O", 0.0658, 0.5531, 0.4701], ["Nb", 0.9077, 0.2404, 0.9108], ["O", 0.8209, 0.2341, 0.6645], ["Hf", 0.0594, 0.056, 0.8338], ["O", 0.8575, 0.3999, 0.5412], ["O", 0.5828, 0.6626, 0.9763], ["O", 0.5331, 0.2778, 0.8818], ["O", 0.2101, 0.5992, 0.9528], ["Nb", 0.6131, 0.684, 0.8187], ["O", 0.4183, 0.5303, 0.484], ["O", 0.3086, 0.3687, 0.6241], ["Nb", 0.2114, 0.1666, 0.924], ["O", 0.999, 0.3871, 0.6724], ["O", 0.3286, 0.2629, 0.9201]]}, "structure_after_r2scan": {"lattice_angstrom": [[11.782, 0.0, 0.0], [0.0, 11.782, 0.0], [0.0, 0.0, 33.46]], "sites_fractional": [["Ga", 0.9777, 0.9728, 0.4347], ["In", 0.2686, 0.2456, 0.4385], ["Ga", 0.9654, 0.4755, 0.4338], ["In", 0.2628, 0.7481, 0.4426], ["Ga", 0.4703, 0.9765, 0.4374], ["In", 0.7429, 0.2565, 0.4412], ["Ga", 0.5322, 0.5359, 0.4512], ["In", 0.7676, 0.739, 0.4454], ["As", 0.1147, 0.3646, 0.3987], ["As", 0.3879, 0.1194, 0.3924], ["As", 0.1162, 0.8613, 0.3972], ["As", 0.3949, 0.6218, 0.3991], ["As", 0.6043, 0.3793, 0.3983], ["As", 0.8807, 0.1262, 0.3984], ["As", 0.6179, 0.866, 0.4011], ["As", 0.878, 0.6209, 0.3917], ["Ga", 0.9993, 0.2461, 0.3525], ["In", 0.245, 0.9945, 0.352], ["Ga", 0.9988, 0.7455, 0.351], ["In", 0.2498, 0.4986, 0.3547], ["Ga", 0.5021, 0.2518, 0.3513], ["In", 0.7447, 0.9968, 0.3545], ["Ga", 0.5009, 0.7516, 0.3535], ["In", 0.741, 0.4919, 0.3513], ["As", 0.1151, 0.125, 0.3081], ["As", 0.385, 0.375, 0.3081], ["As", 0.1151, 0.625, 0.3081], ["As", 0.385, 0.875, 0.3081], ["As", 0.6151, 0.125, 0.3081], ["As", 0.885, 0.375, 0.3081], ["As", 0.6151, 0.625, 0.3081], ["As", 0.885, 0.875, 0.3081], ["Ga", 0.0, 0.0, 0.2641], ["In", 0.25, 0.25, 0.2641], ["Ga", 0.0, 0.5, 0.2641], ["In", 0.25, 0.75, 0.2641], ["Ga", 0.5, 0.0, 0.2641], ["In", 0.75, 0.25, 0.2641], ["Ga", 0.5, 0.5, 0.2641], ["In", 0.75, 0.75, 0.2641], ["As", 0.1151, 0.375, 0.2201], ["As", 0.385, 0.125, 0.2201], ["As", 0.1151, 0.875, 0.2201], ["As", 0.385, 0.625, 0.2201], ["As", 0.6151, 0.375, 0.2201], ["As", 0.885, 0.125, 0.2201], ["As", 0.6151, 0.875, 0.2201], ["As", 0.885, 0.625, 0.2201], ["Ga", 0.0, 0.25, 0.1761], ["In", 0.25, 0.0, 0.1761], ["Ga", 0.0, 0.75, 0.1761], ["In", 0.25, 0.5, 0.1761], ["Ga", 0.5, 0.25, 0.1761], ["In", 0.75, 0.0, 0.1761], ["Ga", 0.5, 0.75, 0.1761], ["In", 0.75, 0.5, 0.1761], ["As", 0.1151, 0.125, 0.132], ["As", 0.385, 0.375, 0.132], ["As", 0.1151, 0.625, 0.132], ["As", 0.385, 0.875, 0.132], ["As", 0.6151, 0.125, 0.132], ["As", 0.885, 0.375, 0.132], ["As", 0.6151, 0.625, 0.132], ["As", 0.885, 0.875, 0.132], ["Ga", 0.9969, 0.0023, 0.0884], ["In", 0.2461, 0.2545, 0.0873], ["Ga", 0.9964, 0.505, 0.0852], ["In", 0.2462, 0.752, 0.088], ["Ga", 0.5003, 0.002, 0.0891], ["In", 0.752, 0.2508, 0.0867], ["Ga", 0.5, 0.5016, 0.0886], ["In", 0.7546, 0.7466, 0.0862], ["As", 0.116, 0.3838, 0.0417], ["As", 0.3866, 0.1277, 0.045], ["As", 0.1106, 0.879, 0.0434], ["As", 0.3814, 0.6253, 0.0463], ["As", 0.6207, 0.3861, 0.0435], ["As", 0.8855, 0.1223, 0.0428], ["As", 0.6184, 0.8824, 0.0466], ["As", 0.8819, 0.6267, 0.0348], ["Ga", 0.0167, 0.2391, 0.0018], ["In", 0.2439, 0.0102, 0.0027], ["Ga", 0.9765, 0.7875, 0.9962], ["In", 0.2645, 0.4965, 0.9977], ["Ga", 0.4826, 0.2753, 0.0054], ["In", 0.7511, 0.9956, 0.998], ["Ga", 0.4967, 0.7582, 0.0076], ["In", 0.7088, 0.5331, 0.991], ["O", 0.3818, 0.8637, 0.4633], ["Nb", 0.1527, 0.06, 0.5198], ["Nb", 0.9798, 0.2105, 0.6775], ["Nb", 0.9067, 0.7361, 0.6796], ["O", 0.8108, 0.8809, 0.8767], ["O", 0.9743, 0.1987, 0.8545], ["O", 0.534, 0.2277, 0.9555], ["O", 0.0248, 0.5882, 0.7549], ["Nb", 0.9693, 0.9712, 0.614], ["Hf", 0.904, 0.9095, 0.5197], ["O", 0.0228, 0.7656, 0.5163], ["O", 0.5275, 0.482, 0.7493], ["O", 0.621, 0.8302, 0.8224], ["O", 0.6213, 0.6536, 0.4764], ["O", 0.2706, 0.0192, 0.9416], ["Hf", 0.6909, 0.5906, 0.619], ["O", 0.1451, 0.217, 0.7966], ["O", 0.5682, 0.466, 0.6127], ["O", 0.8441, 0.6178, 0.7069], ["O", 0.7444, 0.8377, 0.6839], ["O", 0.7593, 0.9461, 0.76], ["O", 0.03, 0.4236, 0.8277], ["O", 0.0333, 0.0032, 0.5601], ["O", 0.0477, 0.8025, 0.9457], ["O", 0.9943, 0.581, 0.5651], ["O", 0.3949, 0.4009, 0.5578], ["Nb", 0.3968, 0.8801, 0.9223], ["O", 0.6723, 0.6463, 0.7691], ["O", 0.4957, 0.7592, 0.9084], ["Hf", 0.122, 0.3026, 0.8521], ["O", 0.0396, 0.6303, 0.672], ["O", 0.4618, 0.634, 0.8245], ["Hf", 0.1474, 0.6949, 0.9128], ["O", 0.0444, 0.9265, 0.8711], ["Nb", 0.6747, 0.2314, 0.6791], ["O", 0.6351, 0.7468, 0.5914], ["Hf", 0.725, 0.8825, 0.6223], ["O", 0.8755, 0.4121, 0.8912], ["O", 0.63, 0.4264, 0.489], ["O", 0.9178, 0.2893, 0.9637], ["O", 0.6569, 0.0702, 0.8525], ["O", 0.4346, 0.5097, 0.8917], ["O", 0.8779, 0.8706, 0.4575], ["O", 0.3883, 0.279, 0.4809], ["O", 0.7723, 0.782, 0.5184], ["O", 0.5901, 0.4524, 0.9418], ["Nb", 0.9393, 0.4499, 0.5871], ["Nb", 0.4696, 0.3556, 0.9216], ["O", 0.5343, 0.883, 0.7335], ["O", 0.0647, 0.3588, 0.5945], ["O", 0.1384, 0.1587, 0.9796], ["Nb", 0.0534, 0.5045, 0.7056], ["O", 0.945, 0.8476, 0.722], ["O", 0.8676, 0.5934, 0.828], ["O", 0.2648, 0.8164, 0.9022], ["O", 0.9436, 0.0818, 0.9244], ["Hf", 0.6025, 0.1199, 0.9067], ["O", 0.9275, 0.111, 0.7202], ["Hf", 0.6344, 0.0648, 0.5221], ["O", 0.6421, 0.5966, 0.6742], ["O", 0.2386, 0.6776, 0.5028], ["O", 0.8659, 0.8789, 0.974], ["O", 0.4674, 0.0063, 0.9013], ["Nb", 0.9307, 0.9799, 0.753], ["Nb", 0.4165, 0.8958, 0.5228], ["O", 0.859, 0.8885, 0.58], ["O", 0.8264, 0.4843, 0.6234], ["Nb", 0.6344, 0.7273, 0.532], ["Hf", 0.3515, 0.5753, 0.536], ["Hf", 0.6903, 0.5285, 0.7255], ["Hf", 0.5765, 0.6113, 0.9167], ["O", 0.1924, 0.123, 0.4724], ["O", 0.6981, 0.5722, 0.5511], ["O", 0.5916, 0.9712, 0.652], ["Hf", 0.5047, 0.3183, 0.5155], ["O", 0.4014, 0.5031, 0.6802], ["O", 0.1836, 0.1282, 0.8684], ["O", 0.6388, 0.2092, 0.4887], ["O", 0.4816, 0.0303, 0.4906], ["O", 0.0951, 0.2883, 0.9115], ["O", 0.7575, 0.5985, 0.9322], ["Hf", 0.2252, 0.3439, 0.572], ["O", 0.8507, 0.3927, 0.4608], ["O", 0.3352, 0.3154, 0.7464], ["O", 0.0239, 0.0022, 0.4869], ["O", 0.664, 0.3669, 0.7031], ["O", 0.8456, 0.6023, 0.4858], ["O", 0.5891, 0.885, 0.522], ["Hf", 0.9297, 0.9167, 0.9156], ["Nb", 0.4146, 0.4682, 0.6254], ["Nb", 0.3313, 0.5344, 0.8424], ["O", 0.3108, 0.5313, 0.7824], ["O", 0.4031, 0.858, 0.9789], ["O", 0.4471, 0.7326, 0.5333], ["Nb", 0.0847, 0.6258, 0.5169], ["O", 0.0299, 0.374, 0.7508], ["O", 0.8928, 0.0179, 0.8104], ["Nb", 0.1687, 0.2925, 0.7487], ["O", 0.2002, 0.4596, 0.7131], ["O", 0.9875, 0.6285, 0.8984], ["O", 0.3901, 0.383, 0.9798], ["O", 0.6793, 0.025, 0.9453], ["Nb", 0.938, 0.4989, 0.7904], ["O", 0.1329, 0.2018, 0.7071], ["O", 0.2553, 0.9409, 0.525], ["O", 0.6738, 0.6075, 0.8644], ["O", 0.1978, 0.1898, 0.5509], ["O", 0.8128, 0.4488, 0.7626], ["O", 0.3638, 0.5928, 0.598], ["O", 0.8368, 0.0044, 0.6418], ["O", 0.535, 0.185, 0.5567], ["O", 0.196, 0.4975, 0.5428], ["O", 0.2737, 0.3884, 0.8463], ["O", 0.5593, 0.2148, 0.6417], ["Nb", 0.7722, 0.4841, 0.5064], ["O", 0.0316, 0.123, 0.637], ["Nb", 0.3792, 0.466, 0.7372], ["O", 0.7539, 0.2181, 0.906], ["Hf", 0.529, 0.0751, 0.6069], ["O", 0.8212, 0.7188, 0.6318], ["O", 0.653, 0.1159, 0.7152], ["O", 0.4301, 0.9716, 0.5726], ["Nb", 0.852, 0.5616, 0.8863], ["O", 0.6644, 0.0162, 0.5819], ["O", 0.0735, 0.9893, 0.7764], ["O", 0.0178, 0.8511, 0.6431], ["O", 0.2172, 0.6196, 0.8606], ["O", 0.7921, 0.0321, 0.5108], ["Hf", 0.74, 0.9525, 0.8295], ["Nb", 0.6518, 0.9446, 0.7132], ["O", 0.0576, 0.5449, 0.4718], ["Nb", 0.9032, 0.2373, 0.9106], ["O", 0.826, 0.2318, 0.6595], ["Hf", 0.0533, 0.0509, 0.8339], ["O", 0.8567, 0.3911, 0.5441], ["O", 0.5811, 0.6596, 0.9763], ["O", 0.5285, 0.2745, 0.8817], ["O", 0.2073, 0.5966, 0.952], ["Nb", 0.6096, 0.6782, 0.8177], ["O", 0.4329, 0.5054, 0.4919], ["O", 0.3002, 0.3513, 0.6245], ["Nb", 0.2064, 0.163, 0.9242], ["O", 1.0, 0.3756, 0.6744], ["O", 0.3234, 0.26, 0.9197]]}, "definitions": "The barrier for holes is the channel's valence edge less the insulator's, and that for electrons is the insulator's conduction edge less the channel's. By our own rule, the glass's valence edge passes over one filled level for every 20 anions, which in oxides usually puts it 0.2 to 0.7 eV under the highest, and with nitrogen can put it further. Its conduction edge passes over up to as many empty levels that are spread over fewer than ten atoms.", "run_times": ["r²SCAN and HSE06 on the channel's crystal in our DFT code (8 atoms): 279 s on 16 vCPUs (AMD EPYC).", "melt, quench and vibrations of the glass with PET-MAD, 6 runs (99 atoms): 2,102 to 2,988 s each on 4 vCPUs (AMD EPYC).", "r²SCAN relaxation of the glass in our DFT code, 6 runs (99 atoms): 211 to 707 s each on 16 vCPUs (AMD EPYC, Intel Xeon).", "levels of the glass in our DFT code, once with HSE06 and twice with dielectric-dependent PBE0, 6 runs (99 atoms): 361 to 695 s each on 16 vCPUs (AMD EPYC, Intel Xeon).", "melt and quench of the insulator on the channel with PET-MAD, 10 runs (232 atoms): 869 to 1,632 s each on 16 vCPUs (AMD EPYC).", "r²SCAN relaxation of the stack in our DFT code, 10 runs (232 atoms): 339 to 952 s each on 16 vCPUs (AMD EPYC, Intel Xeon)."]}